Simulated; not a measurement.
{"series": "V on C's site in different crystals, at a charge of 0, as a scatterer of heat", "what_changes": "the host, in order of its own conductivity", "about": "These values are gathered from the members' own records, and the series may have further members that aren't given here. A pair of members is compared in the methods that have both. The methods disagree on it if two put it in opposite orders, each by more than any stated margin, and it's otherwise too close to tell if one is within that margin. Signs are counted likewise. A percentage is null where the mean size is within the margin. Agreement between methods doesn't show that they're right.", "quantities": [{"quantity": "the thermal resistivity that 1e20 defects per cm³ add at 300 K, in m K/kW", "methods_and_checks": ["Each value is from VASP's force constants in that method, our T-matrix for one defect, and phono3py's Boltzmann equation, with our own sum over the three lowest branches. HSE06 and PBEsol take part of their force constants from r²SCAN, so the three aren't independent. Scattering by free carriers is left out, and for dopants that give them the measured added resistivity is typically four times r²SCAN's. For other impurities r²SCAN's is typically off by a factor of 1.6, either way. Both missed our pass mark of 1.5. Defects nearly always lower the conductivity, so the tally of signs says little here."], "members": [{"member": "4H-SiC", "note": "It's at 2a (0, 0, 0.1874). In r²SCAN the guest has moved 1.3 Å off the site of the C that it replaces, so it isn't a plain substitution, and is more like an interstitial beside a vacancy.", "r²SCAN": 3.89, "HSE06": 3.66, "PBEsol": 4.4}, {"member": "diamond", "note": "It's rough in r²SCAN, for a reason that its own record gives.", "r²SCAN": 1.71}]}, {"quantity": "the fall in the conductivity, as a mean over directions, at 300 K with 1e20 defects per cm³, in per cent", "methods_and_checks": ["Each value is from VASP's force constants in that method, our T-matrix for one defect, and phono3py's Boltzmann equation, with our own sum over the three lowest branches. HSE06 and PBEsol take part of their force constants from r²SCAN, so the three aren't independent. Scattering by free carriers is left out, and for dopants that give them the measured added resistivity is typically four times r²SCAN's. For other impurities r²SCAN's is typically off by a factor of 1.6, either way. Both missed our pass mark of 1.5. Defects nearly always lower the conductivity, so the tally of signs says little here."], "members": [{"member": "4H-SiC", "note": "It's at 2a (0, 0, 0.1874). In r²SCAN the guest has moved 1.3 Å off the site of the C that it replaces, so it isn't a plain substitution, and is more like an interstitial beside a vacancy.", "r²SCAN": 61.6, "HSE06": 62.4, "PBEsol": 64.6}, {"member": "diamond", "note": "It's rough in r²SCAN, for a reason that its own record gives.", "r²SCAN": 79.4}]}, {"quantity": "the guest's mean stiffness against being moved alone, as a change in per cent from that of the atom that it replaces", "methods_and_checks": ["Each value is from VASP's force constants in that method, our T-matrix for one defect, and phono3py's Boltzmann equation, with our own sum over the three lowest branches. HSE06 and PBEsol take part of their force constants from r²SCAN, so the three aren't independent. Scattering by free carriers is left out, and for dopants that give them the measured added resistivity is typically four times r²SCAN's. For other impurities r²SCAN's is typically off by a factor of 1.6, either way. Both missed our pass mark of 1.5."], "members": [{"member": "4H-SiC", "note": "It's at 2a (0, 0, 0.1874). In r²SCAN the guest has moved 1.3 Å off the site of the C that it replaces, so it isn't a plain substitution, and is more like an interstitial beside a vacancy.", "r²SCAN": 2.0, "HSE06": 0.0, "PBEsol": 0.0}, {"member": "diamond", "note": "It's rough in r²SCAN, for a reason that its own record gives.", "r²SCAN": -23.0}]}]}